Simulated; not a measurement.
{"material": "amorphous Al₀.₆Sn₀.₄O₁.₀₃N₀.₄₄ on GaN", "family": "amorphous insulators on GaN and silicon carbide", "design": {"channel": "GaN", "host": "Al", "guest": "Sn", "share": 0.4, "nitrogen": 0.3}, "what": "one periodic stack of amorphous Al₀.₆Sn₀.₄O₁.₀₃N₀.₄₄ and GaN(0001), with two interfaces", "formula": "Al32Ga120Sn21H18N146O60", "method": "Quenched from the melt with the learned potential PET-MAD, and partly relaxed in r²SCAN with the channel's inner planes held. The barriers use this stack's line-up, HSE06 edges for the channel, and dielectric-dependent PBE0 edges for the vibrating glass. The channel is two mirrored halves, whose backs are capped with hydrogen and face each other across a gap.", "check_against_measurements": {"summary": "Barriers for holes were compared with 18 photoemission values from three groups, mostly of simple oxides on GaN. A change of insulator within one group's values was 0.63 eV off, against 1.03 eV for predicting no change, but among the metal oxides alone it was hardly better than predicting no change. Barriers for electrons failed the same check (1.6 eV off, no better than no change), and oxynitrides, the interface's own dipole and the other properties are unchecked.", "properties": {"barrier for holes": {"bar": "missed, with an error in a change of 0.63 eV, where 0.5 was allowed and predicting no change gives 1.03", "least_change_taken_as_resolved": "0.65 eV"}}, "failed": {"barrier for electrons": "an error in a change of 1.63 eV, against a bar of 0.50 and 1.60 for predicting no change"}}, "caveats": ["By our own rule, a cell is partly crystallised if its cations' strongest Bragg peak is over half a perfect crystal's. Glassy ones have 0.15 to 0.4 of it, and some lie between.", "The hybrid's gaps of these glasses can miss those of real films by about 2 eV either way. Silica's is 9.9 eV against a measured 8.9 (Afanas'ev and Stesmans, 2000), and MgO's barriers on GaN are 2.3 eV for holes and 0.1 for electrons, against a measured 1.2 and 2.8 (Supardan and colleagues, 2019)."], "caution": "Some of these results are doubtful; see the notes after them.", "against_photoemission": "This very pair wasn't compared. In the check's Al₂O₃ on GaN, the insulator's conduction edge over the channel's valence edge is 0.13 eV above the median of 3 series of measurements (whose values span 0.8 eV), and the barrier for holes is within 0.1 eV of the median of 2 series of measurements (whose values span 0.8 eV). In the check's Al₀.₆₄Ti₀.₃₆O₁.₆₈ on GaN, the insulator's conduction edge over the channel's valence edge is 1.55 eV above one group's measured value, and the barrier for holes is 0.66 eV above one group's measured value. Nitrogen moves the valence edge, and this design may miss by another amount.", "quench_ps": 13.8, "partly_crystallised": false, "strongest_bragg_peak_of_the_cations": 0.222, "barriers_ev": {"electrons": null, "holes": null}, "r2scan_gap_at_one_k_point_ev": 0.27, "largest_force_left_ev_angstrom": 0.122, "structure_from_learned_potential": {"lattice_angstrom": [[9.567, 5.524, 0.0], [-9.567, 5.524, 0.0], [0.0, 0.0, 47.135]], "sites_fractional": [["Ga", 0.0012, 0.496, 0.5955], ["Ga", 0.1638, 0.8289, 0.5957], ["Ga", 0.0025, 0.0002, 0.5955], ["Ga", 0.1643, 0.3268, 0.5936], ["Ga", 0.3335, 0.666, 0.5962], ["Ga", 0.3362, 0.166, 0.593], ["Ga", 0.5026, 0.5005, 0.5963], ["Ga", 0.6687, 0.834, 0.5987], ["Ga", 0.5043, 0.0023, 0.597], ["Ga", 0.6652, 0.3334, 0.5937], ["Ga", 0.8314, 0.6676, 0.5963], ["Ga", 0.8321, 0.1673, 0.5921], ["N", 0.1669, 0.6652, 0.5823], ["N", 0.3325, 0.9948, 0.5828], ["N", 0.1678, 0.1636, 0.5806], ["N", 0.3321, 0.4986, 0.583], ["N", 0.5003, 0.8329, 0.583], ["N", 0.4999, 0.3343, 0.5804], ["N", 0.6673, 0.6677, 0.5818], ["N", 0.8352, 0.9992, 0.5824], ["N", 0.6638, 0.1662, 0.5802], ["N", 0.8363, 0.5018, 0.583], ["N", 1.0, 0.8316, 0.5821], ["N", 0.0027, 0.3338, 0.5804], ["Ga", 0.1671, 0.6665, 0.5404], ["Ga", 0.3337, 0.9987, 0.5406], ["Ga", 0.1664, 0.1659, 0.5396], ["Ga", 0.3338, 0.5003, 0.5407], ["Ga", 0.5007, 0.8335, 0.5412], ["Ga", 0.5001, 0.3342, 0.5396], ["Ga", 0.6667, 0.6672, 0.5408], ["Ga", 0.833, 0.9986, 0.5406], ["Ga", 0.6654, 0.1662, 0.5395], ["Ga", 0.834, 0.5008, 0.5406], ["Ga", 0.9998, 0.8328, 0.5405], ["Ga", 0.0006, 0.3339, 0.5394], ["N", 0.0, 0.5, 0.5266], ["N", 0.1667, 0.8333, 0.5266], ["N", 0.0, 0.0, 0.5266], ["N", 0.1667, 0.3333, 0.5266], ["N", 0.3333, 0.6667, 0.5266], ["N", 0.3333, 0.1667, 0.5266], ["N", 0.5, 0.5, 0.5266], ["N", 0.6667, 0.8333, 0.5266], ["N", 0.5, 0.0, 0.5266], ["N", 0.6667, 0.3333, 0.5266], ["N", 0.8333, 0.6667, 0.5266], ["N", 0.8333, 0.1667, 0.5266], ["Ga", 0.0, 0.5, 0.4851], ["Ga", 0.1667, 0.8333, 0.4851], ["Ga", 0.0, 0.0, 0.4851], ["Ga", 0.1667, 0.3333, 0.4851], ["Ga", 0.3333, 0.6667, 0.4851], ["Ga", 0.3333, 0.1667, 0.4851], ["Ga", 0.5, 0.5, 0.4851], ["Ga", 0.6667, 0.8333, 0.4851], ["Ga", 0.5, 0.0, 0.4851], ["Ga", 0.6667, 0.3333, 0.4851], ["Ga", 0.8333, 0.6667, 0.4851], ["Ga", 0.8333, 0.1667, 0.4851], ["N", 0.1667, 0.6667, 0.4715], ["N", 0.3333, 1.0, 0.4715], ["N", 0.1667, 0.1667, 0.4715], ["N", 0.3333, 0.5, 0.4715], ["N", 0.5, 0.8333, 0.4715], ["N", 0.5, 0.3333, 0.4715], ["N", 0.6667, 0.6667, 0.4715], ["N", 0.8333, 1.0, 0.4715], ["N", 0.6667, 0.1667, 0.4715], ["N", 0.8333, 0.5, 0.4715], ["N", 0.0, 0.8333, 0.4715], ["N", 1.0, 0.3333, 0.4715], ["Ga", 0.1667, 0.6667, 0.43], ["Ga", 0.3333, 1.0, 0.43], ["Ga", 0.1667, 0.1667, 0.43], ["Ga", 0.3333, 0.5, 0.43], ["Ga", 0.5, 0.8333, 0.43], ["Ga", 0.5, 0.3333, 0.43], ["Ga", 0.6667, 0.6667, 0.43], ["Ga", 0.8333, 1.0, 0.43], ["Ga", 0.6667, 0.1667, 0.43], ["Ga", 0.8333, 0.5, 0.43], ["Ga", 0.0, 0.8333, 0.43], ["Ga", 1.0, 0.3333, 0.43], ["N", 0.0, 0.5, 0.4164], ["N", 0.1667, 0.8333, 0.4164], ["N", 0.0, 0.0, 0.4164], ["N", 0.1667, 0.3333, 0.4164], ["N", 0.3333, 0.6667, 0.4164], ["N", 0.3333, 0.1667, 0.4164], ["N", 0.5, 0.5, 0.4164], ["N", 0.6667, 0.8333, 0.4164], ["N", 0.5, 0.0, 0.4164], ["N", 0.6667, 0.3333, 0.4164], ["N", 0.8333, 0.6667, 0.4164], ["N", 0.8333, 0.1667, 0.4164], ["Ga", 0.0, 0.5, 0.3749], ["Ga", 0.1667, 0.8333, 0.3749], ["Ga", 0.0, 0.0, 0.3749], ["Ga", 0.1667, 0.3333, 0.3749], ["Ga", 0.3333, 0.6667, 0.3749], ["Ga", 0.3333, 0.1667, 0.3749], ["Ga", 0.5, 0.5, 0.3749], ["Ga", 0.6667, 0.8333, 0.3749], ["Ga", 0.5, 0.0, 0.3749], ["Ga", 0.6667, 0.3333, 0.3749], ["Ga", 0.8333, 0.6667, 0.3749], ["Ga", 0.8333, 0.1667, 0.3749], ["N", 0.1667, 0.6667, 0.3613], ["N", 0.3333, 1.0, 0.3613], ["N", 0.1667, 0.1667, 0.3613], ["N", 0.3333, 0.5, 0.3613], ["N", 0.5, 0.8333, 0.3613], ["N", 0.5, 0.3333, 0.3613], ["N", 0.6667, 0.6667, 0.3613], ["N", 0.8333, 1.0, 0.3613], ["N", 0.6667, 0.1667, 0.3613], ["N", 0.8333, 0.5, 0.3613], ["N", 0.0, 0.8333, 0.3613], ["N", 1.0, 0.3333, 0.3613], ["H", 0.3333, 1.0, 0.3396], ["H", 0.1667, 0.1667, 0.3396], ["H", 0.3333, 0.5, 0.3396], ["H", 0.5, 0.8333, 0.3396], ["H", 0.6667, 0.6667, 0.3396], ["H", 0.6667, 0.1667, 0.3396], ["H", 0.8333, 0.5, 0.3396], ["H", 0.0, 0.8333, 0.3396], ["H", 1.0, 0.3333, 0.3396], ["Ga", 0.9982, 0.4927, 0.9999], ["Ga", 0.1609, 0.8268, 0.0003], ["Ga", 0.9976, 0.9952, 0.0007], ["Ga", 0.1621, 0.3252, 0.0025], ["Ga", 0.3292, 0.6597, 0.9995], ["Ga", 0.3302, 0.1595, 0.9992], ["Ga", 0.5017, 0.4967, 0.9981], ["Ga", 0.6622, 0.8282, 0.0026], ["Ga", 0.4903, 0.987, 0.9986], ["Ga", 0.667, 0.3314, 0.9988], ["Ga", 0.8298, 0.6644, 0.0036], ["Ga", 0.83, 0.1608, 0.0013], ["N", 0.1632, 0.66, 0.0126], ["N", 0.3293, 0.9943, 0.0132], ["N", 0.1664, 0.161, 0.014], ["N", 0.3332, 0.4949, 0.0124], ["N", 0.4921, 0.8252, 0.0142], ["N", 0.4986, 0.328, 0.0118], ["N", 0.6604, 0.661, 0.0148], ["N", 0.831, 0.9962, 0.0144], ["N", 0.6589, 0.1594, 0.0117], ["N", 0.833, 0.4953, 0.0136], ["N", 0.9982, 0.83, 0.0148], ["N", 0.9961, 0.3276, 0.0146], ["Ga", 0.1664, 0.6659, 0.0549], ["Ga", 0.3331, 0.9996, 0.0548], ["Ga", 0.167, 0.1656, 0.0554], ["Ga", 0.3344, 0.5002, 0.0547], ["Ga", 0.4986, 0.8326, 0.0554], ["Ga", 0.4999, 0.3328, 0.0543], ["Ga", 0.6652, 0.6656, 0.0558], ["Ga", 0.8336, 0.9998, 0.0556], ["Ga", 0.665, 0.1656, 0.0544], ["Ga", 0.8335, 0.4988, 0.0553], ["Ga", 0.0005, 0.8337, 0.0558], ["Ga", 0.9995, 0.3328, 0.0558], ["N", 0.0, 0.5, 0.0687], ["N", 0.1667, 0.8333, 0.0687], ["N", 0.0, 0.0, 0.0687], ["N", 0.1667, 0.3333, 0.0687], ["N", 0.3333, 0.6667, 0.0687], ["N", 0.3333, 0.1667, 0.0687], ["N", 0.5, 0.5, 0.0687], ["N", 0.6667, 0.8333, 0.0687], ["N", 0.5, 0.0, 0.0687], ["N", 0.6667, 0.3333, 0.0687], ["N", 0.8333, 0.6667, 0.0687], ["N", 0.8333, 0.1667, 0.0687], ["Ga", 0.0, 0.5, 0.1102], ["Ga", 0.1667, 0.8333, 0.1102], ["Ga", 0.0, 0.0, 0.1102], ["Ga", 0.1667, 0.3333, 0.1102], ["Ga", 0.3333, 0.6667, 0.1102], ["Ga", 0.3333, 0.1667, 0.1102], ["Ga", 0.5, 0.5, 0.1102], ["Ga", 0.6667, 0.8333, 0.1102], ["Ga", 0.5, 0.0, 0.1102], ["Ga", 0.6667, 0.3333, 0.1102], ["Ga", 0.8333, 0.6667, 0.1102], ["Ga", 0.8333, 0.1667, 0.1102], ["N", 0.1667, 0.6667, 0.1238], ["N", 0.3333, 1.0, 0.1238], ["N", 0.1667, 0.1667, 0.1238], ["N", 0.3333, 0.5, 0.1238], ["N", 0.5, 0.8333, 0.1238], ["N", 0.5, 0.3333, 0.1238], ["N", 0.6667, 0.6667, 0.1238], ["N", 0.8333, 1.0, 0.1238], ["N", 0.6667, 0.1667, 0.1238], ["N", 0.8333, 0.5, 0.1238], ["N", 0.0, 0.8333, 0.1238], ["N", 1.0, 0.3333, 0.1238], ["Ga", 0.1667, 0.6667, 0.1653], ["Ga", 0.3333, 1.0, 0.1653], ["Ga", 0.1667, 0.1667, 0.1653], ["Ga", 0.3333, 0.5, 0.1653], ["Ga", 0.5, 0.8333, 0.1653], ["Ga", 0.5, 0.3333, 0.1653], ["Ga", 0.6667, 0.6667, 0.1653], ["Ga", 0.8333, 1.0, 0.1653], ["Ga", 0.6667, 0.1667, 0.1653], ["Ga", 0.8333, 0.5, 0.1653], ["Ga", 0.0, 0.8333, 0.1653], ["Ga", 1.0, 0.3333, 0.1653], ["N", 0.0, 0.5, 0.1789], ["N", 0.1667, 0.8333, 0.1789], ["N", 0.0, 0.0, 0.1789], ["N", 0.1667, 0.3333, 0.1789], ["N", 0.3333, 0.6667, 0.1789], ["N", 0.3333, 0.1667, 0.1789], ["N", 0.5, 0.5, 0.1789], ["N", 0.6667, 0.8333, 0.1789], ["N", 0.5, 0.0, 0.1789], ["N", 0.6667, 0.3333, 0.1789], ["N", 0.8333, 0.6667, 0.1789], ["N", 0.8333, 0.1667, 0.1789], ["Ga", 0.0, 0.5, 0.2204], ["Ga", 0.1667, 0.8333, 0.2204], ["Ga", 0.0, 0.0, 0.2204], ["Ga", 0.1667, 0.3333, 0.2204], ["Ga", 0.3333, 0.6667, 0.2204], ["Ga", 0.3333, 0.1667, 0.2204], ["Ga", 0.5, 0.5, 0.2204], ["Ga", 0.6667, 0.8333, 0.2204], ["Ga", 0.5, 0.0, 0.2204], ["Ga", 0.6667, 0.3333, 0.2204], ["Ga", 0.8333, 0.6667, 0.2204], ["Ga", 0.8333, 0.1667, 0.2204], ["N", 0.1667, 0.6667, 0.234], ["N", 0.3333, 1.0, 0.234], ["N", 0.1667, 0.1667, 0.234], ["N", 0.3333, 0.5, 0.234], ["N", 0.5, 0.8333, 0.234], ["N", 0.5, 0.3333, 0.234], ["N", 0.6667, 0.6667, 0.234], ["N", 0.8333, 1.0, 0.234], ["N", 0.6667, 0.1667, 0.234], ["N", 0.8333, 0.5, 0.234], ["N", 0.0, 0.8333, 0.234], ["N", 1.0, 0.3333, 0.234], ["H", 0.3333, 1.0, 0.2556], ["H", 0.1667, 0.1667, 0.2556], ["H", 0.3333, 0.5, 0.2556], ["H", 0.5, 0.8333, 0.2556], ["H", 0.6667, 0.6667, 0.2556], ["H", 0.6667, 0.1667, 0.2556], ["H", 0.8333, 0.5, 0.2556], ["H", 0.0, 0.8333, 0.2556], ["H", 1.0, 0.3333, 0.2556], ["Sn", 0.1654, 0.1628, 0.9371], ["Al", 0.3756, 0.7083, 0.7652], ["O", 0.8316, 0.1421, 0.813], ["Sn", 0.7364, 0.6818, 0.7829], ["N", 0.8209, 0.2554, 0.6789], ["N", 0.6644, 0.8203, 0.6384], ["Al", 0.2284, 0.3173, 0.7028], ["Al", 0.443, 0.5823, 0.8197], ["N", 0.0959, 0.3759, 0.8011], ["O", 0.1456, 0.0236, 0.8647], ["N", 0.3284, 0.5619, 0.8501], ["N", 0.481, 0.6487, 0.6799], ["O", 0.1858, 0.4301, 0.6806], ["Sn", 0.0005, 0.3198, 0.6566], ["Al", 0.909, 0.2818, 0.8773], ["O", 0.8269, 0.1678, 0.9612], ["Al", 0.1847, 0.1571, 0.6528], ["Sn", 0.9732, 0.8122, 0.9388], ["N", 0.64, 0.9611, 0.9161], ["O", 0.4982, 0.6784, 0.9166], ["O", 0.2078, 0.021, 0.6755], ["Al", 0.1595, 0.0265, 0.8242], ["Al", 0.0194, 0.4793, 0.8144], ["O", 0.9554, 0.8388, 0.688], ["N", 0.1909, 0.7525, 0.8803], ["O", 0.3687, 0.2292, 0.7672], ["N", 0.5649, 0.4829, 0.8362], ["O", 0.5374, 0.4962, 0.9593], ["O", 0.647, 0.8508, 0.9645], ["O", 0.3433, 0.1798, 0.8258], ["O", 0.909, 0.6168, 0.7296], ["N", 0.5364, 0.2295, 0.8758], ["Sn", 0.8172, 0.2728, 0.7195], ["N", 0.4025, 0.8809, 0.6883], ["Al", 0.0037, 0.0522, 0.8745], ["O", 0.7979, 0.2736, 0.9091], ["Al", 0.4917, 0.328, 0.651], ["O", 0.0358, 0.4972, 0.6351], ["O", 0.6568, 0.4737, 0.7738], ["N", 0.5069, 0.4957, 0.6362], ["Al", 0.8406, 0.7442, 0.8458], ["N", 0.4236, 0.3895, 0.7227], ["Al", 0.7204, 0.5228, 0.9423], ["O", 0.2425, 0.7291, 0.7437], ["Sn", 0.0005, 0.594, 0.8862], ["O", 0.3161, 0.6621, 0.6378], ["N", 0.9742, 0.4379, 0.7426], ["Sn", 0.1725, 0.4732, 0.9377], ["Al", 0.8284, 0.4802, 0.7631], ["O", 0.9067, 0.6109, 0.9232], ["O", 0.923, 0.3963, 0.8472], ["N", 0.8422, 0.1334, 0.7442], ["O", 0.1757, 0.3098, 0.7404], ["O", 0.0434, 0.9983, 0.6344], ["Al", 0.0653, 0.7682, 0.8016], ["O", 0.5939, 0.2142, 0.8167], ["Sn", 0.4988, 0.3367, 0.8017], ["Al", 0.4747, 0.5094, 0.9253], ["Al", 0.2515, 0.0439, 0.7606], ["Al", 0.4577, 0.1354, 0.8425], ["O", 0.9124, 0.6611, 0.7822], ["O", 0.1317, 0.7924, 0.637], ["Al", 0.8377, 0.7016, 0.7107], ["O", 0.1527, 0.3117, 0.9631], ["N", 0.5298, 0.224, 0.6802], ["Sn", 0.0167, 0.2986, 0.7631], ["Al", 0.3855, 0.8852, 0.7261], ["O", 0.6839, 0.3158, 0.74], ["Al", 0.6575, 0.6584, 0.6531], ["Al", 0.9982, 0.8336, 0.6505], ["Sn", 0.6513, 0.4365, 0.8707], ["O", 0.1982, 0.9406, 0.7919], ["N", 0.542, 0.854, 0.8554], ["N", 0.8274, 0.9002, 0.8604], ["Al", 0.3446, 0.3954, 0.7576], ["N", 0.0355, 0.2254, 0.8606], ["Sn", 0.7242, 0.9287, 0.7524], ["O", 0.7145, 0.3679, 0.9585], ["Al", 0.3047, 0.9697, 0.9425], ["Sn", 0.4961, 0.2522, 0.7218], ["Sn", 0.5998, 0.1022, 0.8945], ["Sn", 0.6499, 0.8186, 0.8883], ["Al", 0.022, 0.2129, 0.821], ["O", 0.8302, 0.2099, 0.6293], ["N", 0.8435, 0.6004, 0.8647], ["O", 0.4383, 0.9348, 0.96], ["O", 0.3309, 0.6488, 0.9581], ["Sn", 0.2125, 0.4036, 0.8751], ["O", 0.0002, 0.8344, 0.8273], ["O", 0.0015, 0.4574, 0.9598], ["N", 0.2876, 0.3783, 0.9152], ["O", 0.835, 0.6988, 0.6361], ["N", 0.7357, 0.8643, 0.7915], ["Sn", 0.54, 0.6028, 0.7158], ["O", 0.1358, 0.281, 0.633], ["O", 0.3898, 0.9978, 0.9083], ["Al", 0.2391, 0.9402, 0.8825], ["O", 0.9945, 0.1088, 0.9105], ["O", 0.8516, 0.4005, 0.7965], ["Sn", 0.7142, 0.9443, 0.829], ["N", 0.7277, 0.7433, 0.738], ["O", 0.3423, 0.1739, 0.6326], ["O", 0.1285, 0.6624, 0.8162], ["O", 0.6426, 0.3241, 0.6328], ["O", 0.741, 0.1499, 0.8608], ["O", 0.1536, 0.9599, 0.917], ["O", 0.1031, 0.6409, 0.6882], ["O", 0.3475, 0.9588, 0.8492], ["Sn", 0.5094, 0.8289, 0.6594], ["O", 0.1151, 0.9994, 0.7375], ["Sn", 0.3207, 0.7483, 0.8475], ["Al", 0.7712, 0.2608, 0.8242], ["O", 0.6152, 0.495, 0.9103], ["O", 0.401, 0.4496, 0.7932], ["Al", 0.156, 0.6552, 0.6536], ["O", 0.0684, 0.0979, 0.8088], ["N", 0.6472, 0.632, 0.8264], ["O", 0.8173, 0.6713, 0.965], ["O", 0.3836, 0.0399, 0.7371], ["O", 0.088, 0.1527, 0.6884], ["N", 0.5288, 0.0205, 0.6376], ["Al", 0.8378, 0.3204, 0.9451], ["Al", 0.0858, 0.0018, 0.7024], ["Al", 0.3557, 0.4949, 0.6588], ["N", 0.9922, 0.9956, 0.9604], ["O", 0.5126, 0.8677, 0.7478], ["Sn", 0.8203, 0.9958, 0.9399], ["O", 0.3315, 0.3208, 0.6708], ["N", 0.0692, 0.4467, 0.8986], ["O", 0.15, 0.8292, 0.9609], ["Al", 0.4974, 0.8157, 0.9428], ["O", 0.6972, 0.6036, 0.6875], ["O", 0.8078, 0.825, 0.9177], ["Sn", 0.3857, 0.0273, 0.6654], ["Al", 0.0716, 0.612, 0.7238], ["Al", 0.6851, 0.2049, 0.6506], ["O", 0.3148, 0.1308, 0.9588], ["O", 0.3971, 0.5802, 0.7482], ["O", 0.4039, 0.7071, 0.8017]]}, "structure_after_r2scan": {"lattice_angstrom": [[9.567, 5.524, 0.0], [-9.567, 5.524, 0.0], [0.0, 0.0, 47.135]], "sites_fractional": [["Ga", 0.0024, 0.499, 0.5952], ["Ga", 0.1631, 0.8316, 0.5956], ["Ga", 0.0037, 0.0036, 0.5954], ["Ga", 0.1652, 0.3301, 0.5937], ["Ga", 0.3341, 0.672, 0.596], ["Ga", 0.337, 0.169, 0.5931], ["Ga", 0.5032, 0.5035, 0.5964], ["Ga", 0.6689, 0.8368, 0.5985], ["Ga", 0.505, 0.0063, 0.5972], ["Ga", 0.666, 0.3363, 0.5937], ["Ga", 0.8316, 0.6709, 0.5965], ["Ga", 0.8331, 0.1697, 0.5924], ["N", 0.1668, 0.6683, 0.5819], ["N", 0.3327, 0.9975, 0.5828], ["N", 0.1691, 0.1669, 0.5806], ["N", 0.3328, 0.5028, 0.5832], ["N", 0.5015, 0.8373, 0.5828], ["N", 0.5007, 0.3372, 0.5804], ["N", 0.6678, 0.6702, 0.5818], ["N", 0.8363, 0.0022, 0.5823], ["N", 0.6653, 0.1693, 0.5803], ["N", 0.8372, 0.505, 0.5831], ["N", 0.9998, 0.8346, 0.5819], ["N", 0.0033, 0.3363, 0.5804], ["Ga", 0.1671, 0.667, 0.5404], ["Ga", 0.3337, 0.999, 0.5407], ["Ga", 0.1666, 0.1663, 0.5396], ["Ga", 0.3339, 0.5009, 0.5409], ["Ga", 0.5009, 0.8343, 0.5412], ["Ga", 0.5002, 0.3345, 0.5397], ["Ga", 0.6669, 0.6675, 0.5408], ["Ga", 0.8332, 0.9991, 0.5406], ["Ga", 0.6655, 0.1664, 0.5396], ["Ga", 0.8341, 0.5014, 0.5407], ["Ga", 0.9997, 0.8332, 0.5405], ["Ga", 0.0007, 0.3341, 0.5395], ["N", 0.0, 0.5, 0.5266], ["N", 0.1667, 0.8333, 0.5266], ["N", 0.0, 0.0, 0.5266], ["N", 0.1667, 0.3333, 0.5266], ["N", 0.3333, 0.6667, 0.5266], ["N", 0.3333, 0.1667, 0.5266], ["N", 0.5, 0.5, 0.5266], ["N", 0.6667, 0.8333, 0.5266], ["N", 0.5, 0.0, 0.5266], ["N", 0.6667, 0.3333, 0.5266], ["N", 0.8333, 0.6667, 0.5266], ["N", 0.8333, 0.1667, 0.5266], ["Ga", 0.0, 0.5, 0.4851], ["Ga", 0.1667, 0.8333, 0.4851], ["Ga", 0.0, 0.0, 0.4851], ["Ga", 0.1667, 0.3333, 0.4851], ["Ga", 0.3333, 0.6667, 0.4851], ["Ga", 0.3333, 0.1667, 0.4851], ["Ga", 0.5, 0.5, 0.4851], ["Ga", 0.6667, 0.8333, 0.4851], ["Ga", 0.5, 0.0, 0.4851], ["Ga", 0.6667, 0.3333, 0.4851], ["Ga", 0.8333, 0.6667, 0.4851], ["Ga", 0.8333, 0.1667, 0.4851], ["N", 0.1667, 0.6667, 0.4715], ["N", 0.3333, 1.0, 0.4715], ["N", 0.1667, 0.1667, 0.4715], ["N", 0.3333, 0.5, 0.4715], ["N", 0.5, 0.8333, 0.4715], ["N", 0.5, 0.3333, 0.4715], ["N", 0.6667, 0.6667, 0.4715], ["N", 0.8333, 1.0, 0.4715], ["N", 0.6667, 0.1667, 0.4715], ["N", 0.8333, 0.5, 0.4715], ["N", 0.0, 0.8333, 0.4715], ["N", 1.0, 0.3333, 0.4715], ["Ga", 0.1667, 0.6667, 0.43], ["Ga", 0.3333, 1.0, 0.43], ["Ga", 0.1667, 0.1667, 0.43], ["Ga", 0.3333, 0.5, 0.43], ["Ga", 0.5, 0.8333, 0.43], ["Ga", 0.5, 0.3333, 0.43], ["Ga", 0.6667, 0.6667, 0.43], ["Ga", 0.8333, 1.0, 0.43], ["Ga", 0.6667, 0.1667, 0.43], ["Ga", 0.8333, 0.5, 0.43], ["Ga", 0.0, 0.8333, 0.43], ["Ga", 1.0, 0.3333, 0.43], ["N", 0.0, 0.5, 0.4164], ["N", 0.1667, 0.8333, 0.4164], ["N", 0.0, 0.0, 0.4164], ["N", 0.1667, 0.3333, 0.4164], ["N", 0.3333, 0.6667, 0.4164], ["N", 0.3333, 0.1667, 0.4164], ["N", 0.5, 0.5, 0.4164], ["N", 0.6667, 0.8333, 0.4164], ["N", 0.5, 0.0, 0.4164], ["N", 0.6667, 0.3333, 0.4164], ["N", 0.8333, 0.6667, 0.4164], ["N", 0.8333, 0.1667, 0.4164], ["Ga", 0.0, 0.5, 0.3749], ["Ga", 0.1667, 0.8333, 0.3749], ["Ga", 0.0, 0.0, 0.3749], ["Ga", 0.1667, 0.3333, 0.3749], ["Ga", 0.3333, 0.6667, 0.3749], ["Ga", 0.3333, 0.1667, 0.3749], ["Ga", 0.5, 0.5, 0.3749], ["Ga", 0.6667, 0.8333, 0.3749], ["Ga", 0.5, 0.0, 0.3749], ["Ga", 0.6667, 0.3333, 0.3749], ["Ga", 0.8333, 0.6667, 0.3749], ["Ga", 0.8333, 0.1667, 0.3749], ["N", 0.1667, 0.6667, 0.3613], ["N", 0.3333, 1.0, 0.3613], ["N", 0.1667, 0.1667, 0.3613], ["N", 0.3333, 0.5, 0.3613], ["N", 0.5, 0.8333, 0.3613], ["N", 0.5, 0.3333, 0.3613], ["N", 0.6667, 0.6667, 0.3613], ["N", 0.8333, 1.0, 0.3613], ["N", 0.6667, 0.1667, 0.3613], ["N", 0.8333, 0.5, 0.3613], ["N", 0.0, 0.8333, 0.3613], ["N", 1.0, 0.3333, 0.3613], ["H", 0.3333, 1.0, 0.3396], ["H", 0.1667, 0.1667, 0.3396], ["H", 0.3333, 0.5, 0.3396], ["H", 0.5, 0.8333, 0.3396], ["H", 0.6667, 0.6667, 0.3396], ["H", 0.6667, 0.1667, 0.3396], ["H", 0.8333, 0.5, 0.3396], ["H", 0.0, 0.8333, 0.3396], ["H", 1.0, 0.3333, 0.3396], ["Ga", 0.9994, 0.4954, 0.9994], ["Ga", 0.1637, 0.8301, 0.9997], ["Ga", 0.0002, 0.9991, 1.0], ["Ga", 0.1643, 0.3286, 0.0017], ["Ga", 0.3327, 0.6646, 0.9995], ["Ga", 0.3329, 0.162, 0.9988], ["Ga", 0.5031, 0.5002, 0.9981], ["Ga", 0.6647, 0.832, 0.0022], ["Ga", 0.4927, 0.9912, 0.9982], ["Ga", 0.6687, 0.3348, 0.9982], ["Ga", 0.832, 0.6675, 0.0033], ["Ga", 0.8321, 0.1642, 0.0006], ["N", 0.1646, 0.6627, 0.0126], ["N", 0.3315, 0.9965, 0.0133], ["N", 0.169, 0.1643, 0.0138], ["N", 0.335, 0.4981, 0.0126], ["N", 0.4955, 0.8302, 0.0142], ["N", 0.5008, 0.3313, 0.0118], ["N", 0.6629, 0.6646, 0.0147], ["N", 0.8337, 0.9999, 0.0142], ["N", 0.6613, 0.1633, 0.0116], ["N", 0.8344, 0.498, 0.0135], ["N", 0.0008, 0.8334, 0.0145], ["N", 0.998, 0.3304, 0.0144], ["Ga", 0.1664, 0.6662, 0.0546], ["Ga", 0.3333, 0.9997, 0.0546], ["Ga", 0.1673, 0.1661, 0.055], ["Ga", 0.3345, 0.5004, 0.0545], ["Ga", 0.4989, 0.8333, 0.0552], ["Ga", 0.5001, 0.3331, 0.0541], ["Ga", 0.6653, 0.6661, 0.0556], ["Ga", 0.8339, 0.0004, 0.0553], ["Ga", 0.6651, 0.166, 0.0541], ["Ga", 0.8336, 0.4991, 0.055], ["Ga", 0.0009, 0.8341, 0.0554], ["Ga", 0.9997, 0.3331, 0.0554], ["N", 0.0, 0.5, 0.0687], ["N", 0.1667, 0.8333, 0.0687], ["N", 0.0, 0.0, 0.0687], ["N", 0.1667, 0.3333, 0.0687], ["N", 0.3333, 0.6667, 0.0687], ["N", 0.3333, 0.1667, 0.0687], ["N", 0.5, 0.5, 0.0687], ["N", 0.6667, 0.8333, 0.0687], ["N", 0.5, 0.0, 0.0687], ["N", 0.6667, 0.3333, 0.0687], ["N", 0.8333, 0.6667, 0.0687], ["N", 0.8333, 0.1667, 0.0687], ["Ga", 0.0, 0.5, 0.1102], ["Ga", 0.1667, 0.8333, 0.1102], ["Ga", 0.0, 0.0, 0.1102], ["Ga", 0.1667, 0.3333, 0.1102], ["Ga", 0.3333, 0.6667, 0.1102], ["Ga", 0.3333, 0.1667, 0.1102], ["Ga", 0.5, 0.5, 0.1102], ["Ga", 0.6667, 0.8333, 0.1102], ["Ga", 0.5, 0.0, 0.1102], ["Ga", 0.6667, 0.3333, 0.1102], ["Ga", 0.8333, 0.6667, 0.1102], ["Ga", 0.8333, 0.1667, 0.1102], ["N", 0.1667, 0.6667, 0.1238], ["N", 0.3333, 1.0, 0.1238], ["N", 0.1667, 0.1667, 0.1238], ["N", 0.3333, 0.5, 0.1238], ["N", 0.5, 0.8333, 0.1238], ["N", 0.5, 0.3333, 0.1238], ["N", 0.6667, 0.6667, 0.1238], ["N", 0.8333, 1.0, 0.1238], ["N", 0.6667, 0.1667, 0.1238], ["N", 0.8333, 0.5, 0.1238], ["N", 0.0, 0.8333, 0.1238], ["N", 1.0, 0.3333, 0.1238], ["Ga", 0.1667, 0.6667, 0.1653], ["Ga", 0.3333, 1.0, 0.1653], ["Ga", 0.1667, 0.1667, 0.1653], ["Ga", 0.3333, 0.5, 0.1653], ["Ga", 0.5, 0.8333, 0.1653], ["Ga", 0.5, 0.3333, 0.1653], ["Ga", 0.6667, 0.6667, 0.1653], ["Ga", 0.8333, 1.0, 0.1653], ["Ga", 0.6667, 0.1667, 0.1653], ["Ga", 0.8333, 0.5, 0.1653], ["Ga", 0.0, 0.8333, 0.1653], ["Ga", 1.0, 0.3333, 0.1653], ["N", 0.0, 0.5, 0.1789], ["N", 0.1667, 0.8333, 0.1789], ["N", 0.0, 0.0, 0.1789], ["N", 0.1667, 0.3333, 0.1789], ["N", 0.3333, 0.6667, 0.1789], ["N", 0.3333, 0.1667, 0.1789], ["N", 0.5, 0.5, 0.1789], ["N", 0.6667, 0.8333, 0.1789], ["N", 0.5, 0.0, 0.1789], ["N", 0.6667, 0.3333, 0.1789], ["N", 0.8333, 0.6667, 0.1789], ["N", 0.8333, 0.1667, 0.1789], ["Ga", 0.0, 0.5, 0.2204], ["Ga", 0.1667, 0.8333, 0.2204], ["Ga", 0.0, 0.0, 0.2204], ["Ga", 0.1667, 0.3333, 0.2204], ["Ga", 0.3333, 0.6667, 0.2204], ["Ga", 0.3333, 0.1667, 0.2204], ["Ga", 0.5, 0.5, 0.2204], ["Ga", 0.6667, 0.8333, 0.2204], ["Ga", 0.5, 0.0, 0.2204], ["Ga", 0.6667, 0.3333, 0.2204], ["Ga", 0.8333, 0.6667, 0.2204], ["Ga", 0.8333, 0.1667, 0.2204], ["N", 0.1667, 0.6667, 0.234], ["N", 0.3333, 1.0, 0.234], ["N", 0.1667, 0.1667, 0.234], ["N", 0.3333, 0.5, 0.234], ["N", 0.5, 0.8333, 0.234], ["N", 0.5, 0.3333, 0.234], ["N", 0.6667, 0.6667, 0.234], ["N", 0.8333, 1.0, 0.234], ["N", 0.6667, 0.1667, 0.234], ["N", 0.8333, 0.5, 0.234], ["N", 0.0, 0.8333, 0.234], ["N", 1.0, 0.3333, 0.234], ["H", 0.3333, 1.0, 0.2556], ["H", 0.1667, 0.1667, 0.2556], ["H", 0.3333, 0.5, 0.2556], ["H", 0.5, 0.8333, 0.2556], ["H", 0.6667, 0.6667, 0.2556], ["H", 0.6667, 0.1667, 0.2556], ["H", 0.8333, 0.5, 0.2556], ["H", 0.0, 0.8333, 0.2556], ["H", 1.0, 0.3333, 0.2556], ["Sn", 0.1725, 0.172, 0.936], ["Al", 0.3777, 0.7218, 0.7656], ["O", 0.8476, 0.1671, 0.8105], ["Sn", 0.7443, 0.7025, 0.7839], ["N", 0.8272, 0.2734, 0.6783], ["N", 0.6625, 0.8249, 0.6379], ["Al", 0.2297, 0.325, 0.7032], ["Al", 0.4481, 0.5949, 0.8195], ["N", 0.1095, 0.3985, 0.7999], ["O", 0.153, 0.0439, 0.8645], ["N", 0.3397, 0.5834, 0.8503], ["N", 0.4852, 0.6563, 0.6791], ["O", 0.1922, 0.4389, 0.68], ["Sn", 0.0049, 0.3263, 0.6567], ["Al", 0.918, 0.2985, 0.8767], ["O", 0.8281, 0.1728, 0.9608], ["Al", 0.1876, 0.1629, 0.6528], ["Sn", 0.9768, 0.8188, 0.9384], ["N", 0.6456, 0.9663, 0.9155], ["O", 0.4976, 0.6853, 0.917], ["O", 0.2102, 0.0272, 0.6753], ["Al", 0.1698, 0.0453, 0.8245], ["Al", 0.0298, 0.4987, 0.8137], ["O", 0.9566, 0.85, 0.6878], ["N", 0.1929, 0.7675, 0.8788], ["O", 0.3797, 0.2452, 0.7659], ["N", 0.5694, 0.4992, 0.8357], ["O", 0.5405, 0.5034, 0.9594], ["O", 0.6529, 0.8584, 0.9643], ["O", 0.354, 0.2004, 0.8249], ["O", 0.914, 0.633, 0.7291], ["N", 0.5518, 0.241, 0.8738], ["Sn", 0.819, 0.2897, 0.7191], ["N", 0.4135, 0.8945, 0.6892], ["Al", 0.0102, 0.0712, 0.8742], ["O", 0.8028, 0.278, 0.9079], ["Al", 0.495, 0.3333, 0.6513], ["O", 0.0413, 0.5023, 0.6346], ["O", 0.6658, 0.4944, 0.7731], ["N", 0.5092, 0.5003, 0.6364], ["Al", 0.8471, 0.7633, 0.8462], ["N", 0.4238, 0.4042, 0.7223], ["Al", 0.7227, 0.5286, 0.9421], ["O", 0.2451, 0.7431, 0.7437], ["Sn", 0.004, 0.6067, 0.8856], ["O", 0.3185, 0.6862, 0.6368], ["N", 0.9777, 0.4525, 0.7416], ["Sn", 0.1776, 0.4859, 0.9377], ["Al", 0.8372, 0.5024, 0.7629], ["O", 0.908, 0.6172, 0.9226], ["O", 0.9311, 0.4143, 0.8461], ["N", 0.8459, 0.1485, 0.7425], ["O", 0.1757, 0.3205, 0.7402], ["O", 0.045, 0.0043, 0.6342], ["Al", 0.072, 0.7868, 0.8017], ["O", 0.603, 0.2303, 0.8148], ["Sn", 0.5095, 0.3559, 0.801], ["Al", 0.4763, 0.5173, 0.9257], ["Al", 0.2577, 0.0593, 0.7607], ["Al", 0.4657, 0.1509, 0.8411], ["O", 0.9213, 0.683, 0.7814], ["O", 0.1269, 0.7962, 0.6363], ["Al", 0.8391, 0.7164, 0.7112], ["O", 0.1572, 0.3195, 0.9626], ["N", 0.5333, 0.2358, 0.6812], ["Sn", 0.0166, 0.3125, 0.7632], ["Al", 0.3899, 0.8986, 0.7267], ["O", 0.6878, 0.3335, 0.7395], ["Al", 0.657, 0.6661, 0.6537], ["Al", 0.997, 0.8396, 0.6505], ["Sn", 0.6541, 0.4504, 0.8707], ["O", 0.2055, 0.9582, 0.7917], ["N", 0.547, 0.8915, 0.8575], ["N", 0.8341, 0.9202, 0.8599], ["Al", 0.3445, 0.4103, 0.7575], ["N", 0.0464, 0.2451, 0.8597], ["Sn", 0.7269, 0.9468, 0.7535], ["O", 0.7152, 0.372, 0.958], ["Al", 0.3111, 0.9786, 0.9417], ["Sn", 0.4975, 0.2672, 0.7229], ["Sn", 0.6031, 0.0992, 0.8913], ["Sn", 0.6503, 0.8199, 0.8879], ["Al", 0.0369, 0.2351, 0.8202], ["O", 0.8335, 0.2122, 0.6296], ["N", 0.8467, 0.6157, 0.8642], ["O", 0.4455, 0.9457, 0.9593], ["O", 0.3398, 0.6633, 0.9593], ["Sn", 0.2212, 0.4232, 0.8753], ["O", 0.0071, 0.8526, 0.8274], ["O", 0.9993, 0.4611, 0.9596], ["N", 0.291, 0.3882, 0.9146], ["O", 0.8341, 0.7055, 0.636], ["N", 0.7384, 0.8839, 0.7925], ["Sn", 0.5422, 0.6181, 0.7165], ["O", 0.1388, 0.2862, 0.633], ["O", 0.3945, 0.0099, 0.9071], ["Al", 0.2428, 0.9554, 0.882], ["O", 0.9954, 0.1202, 0.9101], ["O", 0.8625, 0.4219, 0.7954], ["Sn", 0.7247, 0.9747, 0.8303], ["N", 0.73, 0.7614, 0.7381], ["O", 0.3446, 0.1816, 0.6325], ["O", 0.1371, 0.6811, 0.8149], ["O", 0.6441, 0.3282, 0.6326], ["O", 0.756, 0.1647, 0.8583], ["O", 0.1565, 0.9655, 0.9164], ["O", 0.1087, 0.6534, 0.6877], ["O", 0.344, 0.9758, 0.8471], ["Sn", 0.5084, 0.8356, 0.659], ["O", 0.1227, 0.0159, 0.7371], ["Sn", 0.3272, 0.7675, 0.8474], ["Al", 0.7818, 0.281, 0.823], ["O", 0.6166, 0.5015, 0.9105], ["O", 0.4078, 0.4648, 0.7923], ["Al", 0.1553, 0.663, 0.653], ["O", 0.0826, 0.1195, 0.808], ["N", 0.6533, 0.6497, 0.8266], ["O", 0.8215, 0.6761, 0.9649], ["O", 0.3872, 0.0531, 0.7368], ["O", 0.0901, 0.1609, 0.6878], ["N", 0.5306, 0.0294, 0.6378], ["Al", 0.8377, 0.3235, 0.9441], ["Al", 0.0888, 0.0112, 0.7022], ["Al", 0.3614, 0.4953, 0.6599], ["N", 0.9961, 0.002, 0.9597], ["O", 0.5152, 0.8811, 0.7483], ["Sn", 0.8252, 0.0028, 0.9389], ["O", 0.3339, 0.3237, 0.6713], ["N", 0.0731, 0.4617, 0.8977], ["O", 0.1554, 0.8362, 0.9604], ["Al", 0.5036, 0.8246, 0.9429], ["O", 0.6998, 0.6159, 0.6881], ["O", 0.8135, 0.8314, 0.9171], ["Sn", 0.3925, 0.0384, 0.6669], ["Al", 0.0759, 0.6271, 0.7235], ["Al", 0.6901, 0.2121, 0.6503], ["O", 0.3215, 0.1349, 0.9591], ["O", 0.3953, 0.5935, 0.7476], ["O", 0.4115, 0.7214, 0.8016]]}, "definitions": "The barrier for holes is the channel's valence edge less the insulator's, and that for electrons is the insulator's conduction edge less the channel's. By our own rule, the glass's valence edge passes over one filled level for every 20 anions, which in oxides usually puts it 0.2 to 0.7 eV under the highest, and with nitrogen can put it further. Its conduction edge passes over up to as many empty levels that are spread over fewer than ten atoms.", "notes_on_the_results": {"known_limit": "Against 12 measured cases on GaN and SiC, ten of this method's conduction edges were within about 0.8 eV, as often high as low. MgO's was about 3 eV too low, and that of an oxide of Al and Ti 1.5 eV too high. So a change in the barrier for electrons between insulators was no better than predicting none. ", "why_null": "Most of this design's stacks have no gap, so charge can cross their interfaces and pin the line-up. The mean barriers are left null, as are those of each stack with no gap."}, "run_times": ["r²SCAN and HSE06 on the channel's crystal (4 atoms): 11 s on 16 vCPUs (Intel Xeon).", "melt, quench and vibrations of the glass with PET-MAD, 6 runs (124 atoms): 1,227 to 1,915 s each on 4 vCPUs (AMD EPYC, Intel Xeon).", "r²SCAN relaxation of the glass in the DFT code, 6 runs (124 atoms): 236 to 917 s each on 16 vCPUs (Intel Xeon).", "levels of the glass in the DFT code, once with HSE06 and twice with dielectric-dependent PBE0, 6 runs (124 atoms): 393 to 1,036 s each on 16 vCPUs (Intel Xeon).", "melt and quench of the insulator on the channel with PET-MAD, 10 runs (307 atoms): 857 to 1,522 s each on 16 vCPUs (AMD EPYC, Intel Xeon).", "r²SCAN relaxation of the stack in the DFT code, 10 runs (397 atoms): 455 to 1,430 s each on 16 vCPUs (Intel Xeon)."]}